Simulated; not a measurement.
{"material": "Two layers of WSe₂, parallel, under a vertical pressure of 2 GPa", "series": ["Two layers of WSe₂, parallel: the vertical pressure changes"], "method": "Plane-wave PAW DFT in VASP, with static nuclei and a dipole correction, for a free-standing stack. It's relaxed in r²SCAN+rVV10 at 380 eV and 12×12 k-points, and again in each of rev-vdW-DF2, optB86b-vdW and LDA, on that method's own lattice. The lattice is the lone layer's. HSE06-D3(BJ) gives single points on the r²SCAN+rVV10 structures, at 350 eV and 9×9 k-points. Levels are generalised Kohn–Sham ones, on the mesh and the lines of symmetry, or for HSE06 on its mesh and at the main method's edges and valleys. Spin–orbit coupling is left out unless it's named, and starts with spin were tried in r²SCAN+rVV10. Each layer's type of structure is assumed, and it may never have been made in that form. The whole upper layer is shifted along the cell's long diagonal, and at each shift only its mean place in the plane is held. Each stacking keeps its symmetry, which in the hollows is threefold. Barriers and stresses are read from a Fourier series through those energies and slopes. The pressure is a constant force on the outermost atoms, whose work the energies include. Real bilayers switch by moving their walls, so the barrier gives no coercive field. The FFT grids are set by hand, so that compared runs share them, and VASP warns wherever one is under its accurate size.", "definitions": "In the eclipsed stacking the facing anions lie over each other, and the hollow ones are a third and two thirds of the cell's long diagonal from it. A stacking's letters are its planes' sites from the bottom, with capitals for the anions and a space between layers. Two layers are parallel if the sites run the same way from the first plane of each to its second. The binding energy is against the layers alone on the same lattice, per area of one interface, and a spacing is between the facing planes of atoms. The potential's step is the electrostatic potential in the vacuum above less that below, and so is positive where the dipole points up. An electron's vacuum level is that much higher below than above. The polarisation is the dipole per area, which is ε₀ times the step. The moved electrons are those that cross the middle of a gap as the layers are put together.", "known_errors": ["Against measurements, r²SCAN+rVV10's mean absolute error, as a share of their mean, is 16% for the steps of BN's and four dichalcogenides' parallel stacks of 2 to 6 layers (chiefly Wang et al., arXiv:2108.07659, and Cao et al., arXiv:2407.20303; 14 values, mostly too low; 18% in changes between like cases, with 13 of 16 the right way; mark met); 2.8% for a BN bilayer's steps up to 1.7 GPa (arXiv:2609.30491; 5 values, mostly too high; 13% in changes between like cases, with 10 of 10 the right way; mark met); 6% for the splittings at K between the layers of WSe₂ (2 values; 36% in changes between like cases, with 1 of 1 the right way; mark met); 7% for bilayers' shear modes (10 values, mostly too low; 29% in changes between like cases, with 4 of 4 the right way; mark met); 6% for their breathing modes (7 values, mostly too low; 48% in changes between like cases, with 5 of 5 the right way; mark met); 51% for a shear wall's width in WS₂ (Weston et al., arXiv:1911.12664, who don't define it; 1 value, too high; mark missed); 0.3% for hexagonal layers' lattice constants, against their bulk crystals' (11 values, mostly too high; 2.2% in changes between like cases, with 53 of 53 the right way; mark met); 1.6% for the distances between layers' middles, against their bulk crystals' (13 values, mostly too high; 3.4% in changes between like cases, with 67 of 67 the right way; mark met). The marks are our own, and were set beforehand.", "Barriers and binding energies weren't checked against measurements. In an early sample of these bilayers, the bridge's energy differs from the RPA's by 6% (40 cases, and 30% at worst) in r²SCAN+rVV10, and by 77% (40 cases, mostly above, and 124% at worst) in HSE06-D3(BJ). Neither the RPA nor HSE06-D3(BJ) has its own spacings, on which that energy depends steeply.", "The LDA has no long-range dispersion. Its binding energies in an early sample of bilayers differ from r²SCAN+rVV10's by 34% (144 cases, mostly below, and 50% at worst).", "In an early sample, Quantum ESPRESSO differs from VASP by 7% (47 cases, mostly below, and at worst −9.9 against +1.9 mV) in the step, and 11% (56 cases, mostly below, and 18% at worst) in the bridge's energy. Each such percentage is the sum of the differences' sizes over the sum of the values'. A later case can differ by more than the sample's worst.", "A Janus layer's own step differs between the codes through Quantum ESPRESSO's potentials, which were made for PBE. In one MoSSe layer its step is 11% under VASP's with PseudoDojo's and 5% over with SG15's, while harder potentials move VASP's by under 2%.", "Band edges and gaps weren't checked against measurements. These methods' gaps, HSE06's included, are usually under a free layer's quasiparticle gap."], "layers_from_the_bottom": [{"layer": "WSe₂", "structure": "trigonal prismatic (H)", "r²SCAN+rVV10": {"own_lattice_constant_A": 3.303, "strain_percent": 0.0, "size_of_its_own_step_V": 0.0}}], "symmetry": "The two hollow stackings are each other's mirror images, with the same energy and opposite dipoles. So only the first is listed, and the bridge and the eclipsed stacking have no vertical dipole.", "lattice_constant_A": {"r²SCAN+rVV10": 3.303, "rev-vdW-DF2": 3.299, "optB86b-vdW": 3.297, "LDA": 3.252}, "stackings": {"first hollow": {"sites": "AbA BcB", "spacing_A": {"r²SCAN+rVV10": 3.062, "rev-vdW-DF2": 2.976, "optB86b-vdW": 2.985, "LDA": 2.88}, "potential's_step_mV": {"r²SCAN+rVV10": -73.4, "rev-vdW-DF2": -79.0, "optB86b-vdW": -76.6, "LDA": -95.6, "HSE06-D3(BJ)": -70.7}, "upward_force_left_on_the_upper_layer_eV_per_A_per_cell": {"HSE06-D3(BJ)": -0.207}, "electrons_moved_up_1e12_per_cm2": {"r²SCAN+rVV10": [2.37]}, "rise_of_the_mean_potential_at_the_atoms_between_the_layers_mV": {"r²SCAN+rVV10": -71.2, "rev-vdW-DF2": -76.2, "rev-vdW-DF2 with spin–orbit coupling": -75.1, "optB86b-vdW": -73.8, "LDA": -91.4, "HSE06": -69.0}, "shear_mode_of_rigid_layers_per_cm": {"r²SCAN+rVV10": 18.4, "rev-vdW-DF2": 19.8, "optB86b-vdW": 19.5, "LDA": 21.7}, "breathing_mode_of_rigid_layers_per_cm": {"r²SCAN+rVV10": 33.3, "rev-vdW-DF2": 34.5, "optB86b-vdW": 34.1, "LDA": 35.6}, "gap_eV": {"r²SCAN+rVV10": 1.372, "rev-vdW-DF2": 1.203, "rev-vdW-DF2 with spin–orbit coupling": 1.049, "optB86b-vdW": 1.224, "LDA": 1.123, "HSE06": 1.739}, "valence_and_conduction_edges_against_the_vacuum_above_eV": {"r²SCAN+rVV10": [-5.124, -3.752], "rev-vdW-DF2": [-5.126, -3.924], "rev-vdW-DF2 with spin–orbit coupling": [-5.08, -4.031], "optB86b-vdW": [-5.088, -3.864], "LDA": [-5.094, -3.971], "HSE06": [-5.298, -3.559]}, "their_places": {"r²SCAN+rVV10": ["Γ, with 46% and 54% on the layers from the bottom", "K, with 100% and 0% on the layers from the bottom"], "rev-vdW-DF2 with spin–orbit coupling": ["Γ, with 46% and 54% on the layers from the bottom", "0.56 of the way from Γ to K, with 63% and 37% on the layers from the bottom"], "HSE06": ["Γ, with 46% and 54% on the layers from the bottom", "K, with 100% and 0% on the layers from the bottom"]}, "splitting_of_the_top_two_filled_levels_at_K_meV": {"r²SCAN+rVV10": 86.0, "rev-vdW-DF2": 94.0, "rev-vdW-DF2 with spin–orbit coupling": 95.0, "optB86b-vdW": 91.0, "LDA": 116.0, "HSE06": 84.0}}, "bridge": {"sites": "midway between the hollows", "energy_over_the_first_hollow_meV_per_cell": {"r²SCAN+rVV10": 26.31, "LDA": 33.55, "HSE06-D3(BJ)": 41.68}, "spacing_A": {"r²SCAN+rVV10": 3.155, "LDA": 3.003}, "upward_force_left_on_the_upper_layer_eV_per_A_per_cell": {"HSE06-D3(BJ)": -0.189}}, "eclipsed": {"sites": "AbA AbA", "energy_over_the_first_hollow_meV_per_cell": {"r²SCAN+rVV10": 135.98, "optB86b-vdW": 139.8, "LDA": 146.24, "HSE06-D3(BJ)": 210.91}, "spacing_A": {"r²SCAN+rVV10": 3.611, "rev-vdW-DF2": 3.556, "optB86b-vdW": 3.56, "LDA": 3.528}, "upward_force_left_on_the_upper_layer_eV_per_A_per_cell": {"HSE06-D3(BJ)": -0.153}}}, "sliding_between_the_hollows": {"change_in_the_step_from_the_first_to_the_second_mV": {"r²SCAN+rVV10": 146.9, "rev-vdW-DF2": 157.9, "optB86b-vdW": 153.1, "LDA": 191.2, "HSE06-D3(BJ)": 141.3}, "half_the_change_in_polarisation_pC_per_m": {"r²SCAN+rVV10": 0.65, "rev-vdW-DF2": 0.699, "optB86b-vdW": 0.678, "LDA": 0.846, "HSE06-D3(BJ)": 0.626}, "methods_agree_on_that_change's_sign": "yes", "barrier_from_the_lower_hollow_meV_per_cell": {"r²SCAN+rVV10": 26.31, "LDA": 33.55}, "barrier_from_the_lower_hollow_meV_per_A2": {"r²SCAN+rVV10": 2.784, "LDA": 3.663}, "largest_shear_stress_out_of_the_lower_hollow_MPa": {"r²SCAN+rVV10": 732.0, "optB86b-vdW": 810.0, "LDA": 989.0}}, "lone_wall_between_opposite_domains": {"model": "These are worked out from each method's sliding curve and the layer's stiffness, by the continuum Frenkel–Kontorova model of two flat sheets that share the strain, and not from a cell with a wall in it. A shear wall runs along the slip, and a tensile one across it. The width is the slip over its steepest gradient.", "layer's_C11_and_C12_N_per_m": {"r²SCAN+rVV10": [132.2, 25.9], "rev-vdW-DF2": [124.9, 22.6], "optB86b-vdW": [125.7, 22.8], "LDA": [133.7, 23.4]}, "shear_wall's_energy_eV_per_nm": {"r²SCAN+rVV10": 1.216, "rev-vdW-DF2": 1.268, "optB86b-vdW": 1.258, "LDA": 1.411}, "shear_wall's_width_nm": {"r²SCAN+rVV10": 3.29, "rev-vdW-DF2": 3.04, "optB86b-vdW": 3.08, "LDA": 2.88}, "tensile_wall's_energy_eV_per_nm": {"r²SCAN+rVV10": 1.919, "rev-vdW-DF2": 1.982, "optB86b-vdW": 1.966, "LDA": 2.197}, "tensile_wall's_width_nm": {"r²SCAN+rVV10": 5.19, "rev-vdW-DF2": 4.75, "optB86b-vdW": 4.82, "LDA": 4.48}}, "r²SCAN+rVV10_along_the_long_diagonal": {"shift_from_the_eclipsed_stacking_A": [0.0, 0.954, 1.907, 2.384, 2.861], "energy_meV_per_cell": [135.98, 81.9, 0.0, 14.75, 26.31], "spacing_A": [3.611, 3.38, 3.062, 3.114, 3.155], "potential's_step_mV": [0.0, -13.9, -73.4, -48.3, 0.0]}, "r²SCAN+rVV10_structure_in_the_first_hollow": {"cell_A": [[2.8606, -1.6516, 0.0], [2.8606, 1.6516, 0.0], [0.0, 0.0, 24.0]], "fractional_positions": {"Se": "0.0000 0.0000 0.2978; 0.0000 0.0000 0.4362; 0.3333 0.3333 0.5638; 0.3333 0.3333 0.7022", "W": "0.3333 0.3333 0.3669; 0.6667 0.6667 0.6330"}}, "run_times": ["r²SCAN+rVV10 relaxation in VASP, 5 runs (3 to 6 atoms): 39 to 232 s each on 8 vCPUs (AMD EPYC).", "r²SCAN+rVV10 relaxation in VASP, 6 runs (3 to 6 atoms): 107 to 430 s each on 16 vCPUs (AMD EPYC, Intel Xeon).", "r²SCAN+rVV10 single point and bands in VASP (6 atoms): 84 s on 16 vCPUs (Intel Xeon).", "r²SCAN+rVV10 single points in VASP (6 atoms): 311 s on 8 vCPUs (AMD EPYC).", "rev-vdW-DF2 relaxation in VASP, 9 runs (3 to 6 atoms): 21 to 390 s each on 8 vCPUs (AMD EPYC).", "rev-vdW-DF2 single point and bands in VASP (6 atoms): 77 s on 8 vCPUs (AMD EPYC).", "rev-vdW-DF2 single point and bands with spin–orbit coupling in VASP (6 atoms): 206 s on 16 vCPUs (AMD EPYC).", "rev-vdW-DF2 single points in VASP (6 atoms): 400 s on 8 vCPUs (AMD EPYC).", "optB86b-vdW relaxation in VASP, 9 runs (3 to 6 atoms): 24 to 526 s each on 8 vCPUs (AMD EPYC, Intel Xeon).", "optB86b-vdW single point and bands in VASP (6 atoms): 127 s on 8 vCPUs (AMD EPYC).", "optB86b-vdW single points in VASP (6 atoms): 220 s on 8 vCPUs (AMD EPYC).", "LDA relaxation in VASP, 9 runs (3 to 6 atoms): 11 to 439 s each on 8 vCPUs (AMD EPYC, Intel Xeon).", "LDA single point and bands in VASP (6 atoms): 63 s on 8 vCPUs (Intel Xeon).", "LDA single points in VASP (6 atoms): 291 s on 8 vCPUs (AMD EPYC).", "HSE06-D3(BJ) single point in VASP, 3 runs (6 atoms): 458 to 1,018 s each on 32 vCPUs (AMD EPYC, Intel Xeon).", "r²SCAN+rVV10 single points with spin in VASP (6 atoms): 687 s on 8 vCPUs (AMD EPYC).", "r²SCAN+rVV10 single points of the layers, together and alone, in VASP (6 atoms): 220 s on 8 vCPUs (AMD EPYC)."]}